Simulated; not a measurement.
{"formula": "La3Rh3Ga8", "space_group": "Immm", "property": "Bader charges", "method": {"name": "r²SCAN, with Bader's analysis of the density", "program": "our DFT code", "known_error": "In our tests on over 100 crystals, our DFT code's and VASP's mean charges of an element differed by 0.01 e in the median, and by about 0.3 e at most, in perchlorates, where our DFT code's match a calculation with all the electrons."}, "notes": ["Sites are numbered by element in the order of the structure's list, and are given only where an element's atoms differ by 0.05 e or more.", "A Bader charge is not an oxidation state: in a salt it's usually smaller, and in an alloy it also counts how the atoms share the space.", "Our own script averages the atoms' charges, and gives any maximum of the density on a bond between two like atoms of a non-metal or metalloid to those atoms.", "Electrons between the atoms, as in an electride, count as an atom's unless the density has a maximum there."], "values": {"mean_charges_e": {"La": 1.45, "Rh": -0.88, "Ga": -0.21}, "charges_of_unlike_sites_e": {"Rh1": -0.78, "Rh2": -0.93, "Ga1": -0.11, "Ga2": -0.32}, "mean_basin_volumes_Å3": {"La": 21.4, "Rh": 19.9, "Ga": 18.2}}, "structure": {"cell": {"a": 4.305, "b": 10.018, "c": 12.511}, "sites": [["La", "2a", 0, 0, 0], ["La", "4i", 0, 0, 0.3292], ["Rh", "2d", 0.5, 0, 0.5], ["Rh", "4h", 0, 0.2248, 0.5], ["Ga", "8l", 0, 0.2812, 0.12], ["Ga", "8l", 0, 0.3637, 0.3284]], "relaxed_in": "r²SCAN", "starting_structure": "a calculated one from the Alexandria database"}, "ground_state": {"method": "r²SCAN", "program": "our DFT code", "energy_above_hull_meV_per_atom": 69, "magnetic_order": "none"}, "run_times": {"this_property": ["Our DFT code, r²SCAN single point with Bader charges (14 atoms, 324 k-points): 20 s on 16 vCPUs (AMD EPYC)."]}}